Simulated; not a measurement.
{"formula": "Mg3HgS4", "space_group": "P-43m", "property": "point defect", "of": {"defect": "Mg on Hg's site"}, "method": {"name": "r²SCAN supercell at one k-point, searched from several starting structures in PBEsol, corrected for its size, and set against HSE06's band edges", "program": "VASP 6.6.1, with our DFT code for the band edges and the permittivity, and pydefect 0.10.1 for the correction"}, "notes": ["An electron that might trap itself beside it wasn't sought. Only the nearest neighbours are listed, so longer bonds may be left out. HSE06 often makes so wide a gap too narrow, by a few tenths of an eV or, in the widest, by over 2 eV, so levels may lie further from one edge or both than is given, and one just inside the true gap may be missed. The edges' error also passes into the formation energies of charged states, and of those with a shallow or localised carrier.", "The remaining notes are on the crystal's structure and ground state.", "The gap in r²SCAN is typically 20 to 30% too narrow, by our tests."], "caution": "Some of these results are doubtful; see the notes after them.", "structure": {"cell": {"a": 5.724}, "sites": [["Mg", "3c", 0, 0.5, 0.5], ["Hg", "1a", 0, 0, 0], ["S", "4e", 0.2587, 0.2587, 0.2587]], "relaxed_in": "r²SCAN", "starting_structure": "a calculated one, made by putting other elements into a structure from the Materials Project or the Crystallography Open Database and relaxing it with the learned potential PET-OMat"}, "values": {"host_band_gap_eV": 2.98, "stable_charges": [0], "transition_levels": [], "formation_energy_with_fermi_level_at_valence_band_top_eV": {"+2": 0.39, "0": -0.04}, "formation_energy_with_fermi_level_in_mid_gap_eV": -0.04, "growth_for_these_energies": {"favours_the_defect": "most", "chemical_potentials_from_elements_at_0_K_eV": {"Mg": -2.87, "Hg": 0.0}, "in_equilibrium_with": ["the phases into which the crystal would decompose, in its place", "solid HgS from the Materials Project", "solid MgS from the Materials Project"]}}, "ground_state": {"method": "r²SCAN", "program": "our DFT code", "energy_above_hull_meV_per_atom": 34, "magnetic_order": "none"}, "notes_on_the_results": {"notes": ["Charges from +2 to −2 were calculated, in a supercell of 48 atoms whose images lie 9.9 Å apart. There, at one mean-value k-point, away from Γ, VASP relaxed 17 defect structures with PBEsol, and then, with r²SCAN, the best at each charge that the defect held. A relaxation stops, often at its first step in the second functional, once it is predicted to gain under 4 meV more in the first or 8 meV in the second, and that gain is counted. One that runs out of steps may have up to 50 meV left. The size correction (after Kumagai and Oba) uses a static permittivity of 8.5.", "Aligned by the mean electrostatic potential, HSE06's valence-band top lies 0.41 eV below r²SCAN's, and its conduction-band bottom 0.17 eV above r²SCAN's, whose gap is 2.40 eV with the supercell's settings. These values leave out spin–orbit coupling, which narrows the ground state's gap by 0.02 eV. Unless it is said below, a deep level stays put while those edges move, so its depth changes by that edge's shift.", "The defect is neutral at every Fermi level, with no level in the gap. No positive state was found to be stable in the gap (though the crossing (+2/0) lies only 0.21 eV inside the valence band).", "At a charge of 0, it has 4 S at 2.45 Å, where Hg had 4 S at 2.57 Å.", "At a charge of +2 it or the atoms near it can rearrange, but the best such structure that was found misses being stable by 0.43 eV where it comes nearest: it has 4 S at 2.34 to 2.50 Å, where Hg had 4 S at 2.57 Å, and lies 0.4 Å off the site, and 2 S atoms have moved 1.1 Å off their sites, and two S have formed a bond of 2.13 Å.", "These energies put the crystal 34 meV per atom above its competing phases of other formulas, so it is taken as level with them, which narrows the chemical potentials' range or fixes them.", "With the Fermi level at the valence-band top, the formation energy is 7.89 eV at a charge of −2. By these runs that charge is never stable, and in a larger cell the defect may not keep it.", "When neutral it costs about nothing, so it mixes freely with the host.", "Another form of this crystal is 4 meV per atom lower, so this one may be unstable to a distortion that this supercell can't hold."], "on_the_method": {"known_error": "This sort of defect wasn't checked systematically, but donors' levels deeper than 0.1 eV were 0.4 eV from measured ones on average, and anion vacancies' 0.6 eV; formation energies were 0.5 eV off for Schottky and Frenkel pairs, nearly all in halides, and a like calculation of neutral oxygen vacancies was 0.8 eV off."}}, "run_times": {"this_property": ["Our DFT code, r²SCAN single point (8 atoms, 54 k-points): 3 s on 4 vCPUs (AMD EPYC 9R45).", "Our DFT code, HSE06 single point with band energies (8 atoms, 54 k-points, bands at 2 k-points): 20 s on 16 vCPUs (AMD EPYC).", "Our DFT code, r²SCAN single point with band energies (8 atoms, 5×5×5 k-mesh, bands at 4 k-points): 5 s on 4 vCPUs (Intel Xeon 6975P-C).", "Our DFT code, r²SCAN DFPT Γ-point phonons, permittivity and Born charges with their ground state (8 atoms, 5×5×5 k-mesh, further k-points of its own for the field's response): 23 s on 16 vCPUs (AMD EPYC).", "pydefect, finite-size charge corrections, 19 runs: 2 to 3 s each on 4 vCPUs, summing to 40 s.", "Its runs, timed or not, include those on the perfect crystal, and any on an element, but not those behind its hull of competing phases."]}}